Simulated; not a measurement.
{"formula": "SrOs4Sb12", "space_group": "Im-3", "property": "Bader charges", "method": {"name": "r²SCAN, with Bader's analysis of the density", "program": "our DFT code", "known_error": "In our tests on over 100 crystals, our DFT code's and VASP's mean charges of an element differed by 0.01 e in the median, and by about 0.3 e at most, in perchlorates, where our DFT code's match a calculation with all the electrons."}, "notes": ["A Bader charge is not an oxidation state: in a salt it's usually smaller, and in an alloy it also counts how the atoms share the space.", "Our own script averages the atoms' charges, and gives any maximum of the density on a bond between two like atoms of a non-metal or metalloid to those atoms.", "Electrons between the atoms, as in an electride, count as an atom's unless the density has a maximum there.", "The values leave out spin–orbit coupling."], "structure": {"cell": {"a": 9.384}, "sites": [["Sr", "2a", 0, 0, 0], ["Os", "8c", 0.25, 0.25, 0.25], ["Sb", "24g", 0, 0.1574, 0.342]], "relaxed_in": "r²SCAN", "starting_structure": "a calculated one from the Open Quantum Materials Database"}, "values": {"mean_charges_e": {"Sr": 1.44, "Os": -0.7, "Sb": 0.11}, "mean_basin_volumes_Å3": {"Sr": 19.6, "Os": 22.1, "Sb": 25.4}}, "ground_state": {"method": "r²SCAN", "program": "our DFT code", "energy_above_hull_meV_per_atom": 0, "magnetic_order": "none"}, "notes_on_the_results": {"notes": ["The remaining notes are on the crystal's structure and ground state.", "The ground state's Fermi level lies about 0.8 eV below a gap of about 0.7 eV, with 2 holes between them for every 17 atoms."]}, "run_times": {"this_property": ["Our DFT code, r²SCAN single point with Bader charges (17 atoms, 6×6×6 k-mesh): 44 s on 4 vCPUs (AMD EPYC)."]}}